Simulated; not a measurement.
{"formula": "ScZrVNi3", "space_group": "R3m", "property": "magnetic ordering temperature, exchange couplings and magnons", "method": {"name": "r²SCAN linear response, with a classical Monte Carlo", "program": "The DFT code and UppASD 6.0.2"}, "notes": ["The spins are turned slightly, with all the electrons free to relax, and the energy is mapped on E = −Σ J e·e over pairs of unit vectors, so a positive J favours parallel spins.", "The Curie–Weiss temperature is much rougher than an ordering temperature, and can have the wrong sign where couplings compete.", "A coupling's neighbours are the number of such pairs that an atom of its first site has, on average.", "The remaining notes are on the crystal's structure and ground state.", "r²SCAN can give a metal moments that are too large, or that the real one lacks, and can choose the wrong order."], "caution": "Some of these results are doubtful; see the notes after them.", "structure": {"cell": {"a": 5.029, "c": 11.801}, "sites": [["Sc", "3a", 0, 0, 0], ["Zr", "3a", 0, 0, 0.2559], ["V", "3a", 0, 0, 0.628], ["Ni", "9b", 0.1667, 0.8333, 0.4608]], "relaxed_in": "r²SCAN", "starting_structure": "a calculated one from the Materials Project"}, "values": {"curie_temperature_K": 102, "mean_field_temperature_K": 122, "curie_weiss_temperature_K": 122, "model_keeps_the_order": true, "magnon_bandwidth_meV": 69, "mean_spins_with_what_they_induce_μB": {"V": 1.53}, "chief_couplings": [{"pair": "V–V", "distance_Å": 4.89, "neighbours": 6, "J_meV": 0.41}, {"pair": "V–V", "distance_Å": 5.03, "neighbours": 6, "J_meV": 2.48}, {"pair": "V–V", "distance_Å": 7.01, "neighbours": 6, "J_meV": 2.0}, {"pair": "V–V", "distance_Å": 8.39, "neighbours": 6, "J_meV": 0.31}, {"pair": "V–V", "distance_Å": 8.63, "neighbours": 12, "J_meV": 0.21}, {"pair": "V–V", "distance_Å": 9.78, "neighbours": 6, "J_meV": -0.9}]}, "ground_state": {"method": "r²SCAN", "program": "dft", "energy_above_hull_meV_per_atom": 80, "magnetic_order": "ferromagnetic"}, "notes_on_the_results": {"notes": ["In this calculation it is a metal. The moment on Ni (0.22 μB) counts as induced, and not as a spin. Induced moments are by Hirshfeld's partitioning.", "All of one atom's couplings add up to: V +31.6 meV. The model fades them out between 12 and 24 Å, and each sum is of the faded ones, though the chief couplings are given whole.", "In the model this order is stable against every small turn, so no spiral, canting or other order lies lower.", "The magnons are from linear spin-wave theory without anisotropy, and the stiffness D of ħω = Dq² is 142 meV Å², the geometric mean of three principal values that run from 25 to 340. That is an exchange stiffness A of 1.0 pJ/m. But the long waves depend too much on distant couplings for that to be given as a value. The higher magnons would be broadened by the electrons' spin flips.", "The response is on a k-mesh of 1,000 points, with a smearing of 0.1 eV.", "A metal's distant couplings converge slowly. In our test on 142 metals of up to 16 atoms, by the force theorem, a k-mesh 1.5 times as fine, with the couplings faded out by 36 Å, changed the mean-field temperature by a median 1%. It changed those stiffnesses and magnon speeds that we would give as values by a median 3%, and one in ten by over 14%, and it reversed the order's stability against small turns in 9 of the metals."]}, "run_times": {"this_property": ["r²SCAN single point (6 atoms, 6×6×6 k-mesh, spin-polarised, light settings): 9 s on 4 vCPUs (Intel Xeon).", "r²SCAN single point with exchange couplings (6 atoms, 10×10×10 k-mesh, spin-polarised): 12 min on 8 vCPUs (Intel Xeon).", "UppASD, classical Heisenberg Monte Carlo temperature scan with the model's ground state and spin waves (1 spin and 326 couplings per cell, supercells of some thousands of spins): 5.2 min on 2 vCPUs (Intel Xeon).", "Together these used 1.8 vCPU-hours."]}}